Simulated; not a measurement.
{"formula": "BaMg2Sn4", "space_group": "Immm", "property": "relaxed structure and formation energy", "method": {"name": "r²SCAN", "program": "dft", "known_error": "On alloys and other crystals with few anions or none in our tests, it missed measured formation enthalpies by 0.05 eV per atom and volumes by 1.5% on average. Its competing phases and elements may have used any of our builds. Put on one zero, their energies agreed within 0.13 meV per atom in nine of ten, but about one magnetic run in fifty ended in another state."}, "notes": ["A learned potential took the relaxation's first steps, and DFT finished it. No distortion of lower symmetry was looked for, except any that an order of spins or orbitals brings, so the crystal may be unstable against one.", "The values with spin–orbit coupling rest on a further run, with no atom moved. All the others leave it out.", "The hull is built from a list of measured and predicted phases of these elements, in the same method. Most of those were relaxed by a learned potential and then loosely by DFT, which in a few left the potential's cell as it was.", "The states at the Fermi level are averaged over about 0.1 eV.", "A label such as Sn1 counts that element's sites, in the structure's order.", "The formation energy is relative to bcc Ba, hcp Mg and grey Sn.", "Our list of phases has no other structure of this formula, so none was compared.", "r²SCAN puts grey tin, the reference for Sn, about 0.1 eV per atom too far below white tin, the metal (against the real difference in Mehl et al., arXiv:2010.07168). So a metal's formation energy can be about 0.1 eV too high for each Sn atom, as our fit to measured intermetallics also finds, with a wide scatter. That changes its energy above the hull only where elemental Sn is a competing phase."], "values": {"formation_energy_eV_per_atom": -0.323, "energy_above_hull_meV_per_atom": 91, "cohesive_energy_eV_per_atom": 2.97, "band_gap_eV": 0.0, "states_at_fermi_level_per_eV_per_atom": 0.26, "unenhanced_sommerfeld_coefficient_mJ_per_K2_per_mol_of_atoms": 0.61, "density_g_per_cm3": 5.21, "volume_Å3_per_atom": 30.08, "magnetic_order": "none", "formation_energy_with_spin_orbit_eV_per_atom": -0.325, "band_gap_with_spin_orbit_eV": 0.0, "states_at_fermi_level_with_spin_orbit_per_eV_per_atom": 0.26, "dimensions_of_bonding": 3, "is_polar": false, "nearest_neighbours_Å": {"Mg–Sn": 2.91, "Sn–Sn": 2.92, "Ba–Sn": 3.68}, "neighbours": {"Ba": "8 Sn at 3.68 Å [cube; 4 more Sn at 4.39 Å]", "Mg": "7 Sn (1 at 2.91, 2 at 2.97 and 4 at 3.19 Å)", "Sn1": "2 Sn at 2.92 Å, 2 Mg at 2.97 Å and 4 Ba at 3.68 Å", "Sn2": "5 Mg (1 at 2.91 and 4 at 3.19 Å) and 2 Sn at 2.92 Å"}, "lowest_mixture_of_other_formulas": [{"formula": "BaMg4Sn3", "space_group": "P4/mmm", "share_of_atoms": 0.571, "formation_energy_eV_per_atom": -0.464, "structure_is_by_analogy": true}, {"formula": "BaSn2", "space_group": "P-3m1", "share_of_atoms": 0.214, "formation_energy_eV_per_atom": -0.696, "structure_is_from": "the Materials Project"}, {"formula": "Sn", "share_of_atoms": 0.214}], "energy_above_that_mixture_meV_per_atom": 91}, "structure": {"cell": {"a": 4.416, "b": 4.597, "c": 20.744}, "sites": [["Ba", "2a", 0, 0, 0], ["Mg", "4j", 0.5, 0, 0.1792], ["Sn", "4i", 0, 0, 0.4113], ["Sn", "4j", 0.5, 0, 0.3195]], "relaxed_in": "r²SCAN", "before_relaxation": {"source": "a calculated one from the Alexandria database", "space_group": "Immm", "cell": {"a": 4.472, "b": 4.629, "c": 20.536}, "sites": [["Ba", "2a", 0, 0, 0], ["Mg", "4j", 0.5, 0, 0.1765], ["Sn", "4i", 0, 0, 0.4149], ["Sn", "4j", 0.5, 0, 0.3196]]}}, "notes_on_the_results": {"notes": ["No moments survive from a start with parallel spins."]}, "run_times": {"relaxation_and_ground_state": ["The learned potential PET-MAD, first guess at the structure, which DFT may not use (7 atoms): 18 s on 4 vCPUs (AMD EPYC).", "r²SCAN single point, 4 runs (7 atoms): from 11 s (48 k-points, spin-polarised) to 13 s (160 k-points, spin-polarised, light settings) on 4 vCPUs (AMD EPYC), summing to 46 s.", "r²SCAN relaxation, 2 runs (7 atoms): 10 s (200 k-points, 7 steps) and 16 s (432 k-points, 5 steps) on 16 vCPUs (AMD EPYC).", "r²SCAN single point with band energies (7 atoms, 200 k-points, bands at 220 k-points): 9 s on 16 vCPUs (AMD EPYC).", "r²SCAN single point with density of states (7 atoms, 147 k-points, 1,176-point k-mesh for the density of states): 9 s on 16 vCPUs (AMD EPYC).", "r²SCAN+SOC single point with density of states (7 atoms, 147 k-points, 1,176-point k-mesh for the density of states): 36 s on 16 vCPUs (AMD EPYC).", "Together these used 26 vCPU-minutes."]}}